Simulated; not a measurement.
{"formula": "KBiW2O8", "space_group": "C2/c", "property": "lattice thermal conductivity", "of": {"temperature_K": 300}, "method": {"name": "the phonons' Boltzmann equation with three-phonon, four-phonon and isotope scattering, and wave-like tunnelling between branches, on forces from r²SCAN", "program": "The DFT code, phono3py 4.13 and FourPhonon 1.3, with our own scripts for the force constants", "known_error": "In our test of r²SCAN near 300 K on 44 crystals that are bonded in three dimensions, it lay typically 13% above single crystals' measured values and 50% above polycrystals', and one in ten was off by a factor of 2."}, "notes": ["The crystal is taken as perfectly ordered, and any mixing of its elements on one kind of site, as in a solid solution, would usually lower the conductivity, and greatly if their masses differ widely.", "The conductivity is a mean over directions, for the perfect lattice as it is at 0 K, whether or not that survives to this temperature.", "The force constants were fitted to the forces in 70 randomly displaced supercells, with Born charges found by perturbation theory with r²SCAN.", "The strongest bonds set the cubic forces' share, which says little of a loosely held atom.", "The carriers' medians are weighted by the heat that each mode carries, and that of the free path needn't be the product of the other two. These medians follow whichever modes still carry the heat, so more scattering can raise them.", "Branches are counted from the lowest at each wavevector.", "The phonons' mesh has 250 wavevectors, and a listed mode's share of the heat is that of all its equivalent wavevectors together. The modes nearest Γ also stand for the longer waves that the mesh misses, so their shares, and those of the lowest frequencies, depend on the mesh.", "Tunnelling between branches is in the conductivity, and is left out of the shares of the heat and of the medians.", "Wavevectors q are in the reciprocal axes of the conventional cell. After ≡ comes the shortest equivalent one.", "The vibrations are calculated without spin–orbit coupling, which can shift them with such heavy atoms.", "The remaining notes are on the crystal's structure and ground state.", "With spin–orbit coupling a gap in r²SCAN is usually too narrow, so it needn't be nearer the real one than the gap without."], "values": {"conductivity_W_per_m_K": 1.5, "conductivity_by_axis_W_per_m_K": {"a": 1.5, "b": 1.1, "c": 1.8}, "principal_conductivities_W_per_m_K": [1.1, 1.5, 1.9], "isotopically_pure_conductivity_W_per_m_K": 1.5, "conductivity_in_100_nm_grains_W_per_m_K": 1.4, "conductivity_by_axis_within_one_100_nm_grain_W_per_m_K": {"a": 1.4, "b": 0.98, "c": 1.8}, "frequency_below_which_heat_is_carried_in_100_nm_grains_cm-1": {"50%": 71, "90%": 438}, "percent_of_heat_by_the_lowest_three_branches_in_100_nm_grains": 45, "lattice_thermal_diffusivity_mm2_per_s": 0.63, "isochoric_heat_capacity_MJ_per_m3_K": 2.32, "heat_carriers": {"median_free_path_nm": 3.1, "median_speed_km_per_s": 1.8, "median_lifetime_ps": 2.4, "percent_of_heat_capacity_that_carries_half_the_heat": 3.4}, "frequency_below_which_heat_is_carried_cm-1": {"50%": 59, "90%": 415}, "percent_of_heat_by_frequency_cm-1": {"0 to 100": 61, "100 to 200": 12, "200 to 300": 8, "300 to 400": 9, "400 to 500": 2, "500 to 600": 2, "600 to 700": 2, "over 700": 5}, "percent_of_heat_by_branch": {"1": 15, "2": 20, "3": 15, "4": 2, "5": 2, "6": 2, "7 to 72": 44}, "modes_that_carry_the_most_heat": [{"branch": 3, "at": "q = (1/5, 0, 0)", "equivalent_wavevectors": 2, "frequency_cm-1": 37, "speed_km_per_s": 4.4, "lifetime_ps": 8.6, "percent_of_heat": 3.0}, {"branch": 3, "at": "q = (0, 1/5, 0)", "equivalent_wavevectors": 2, "frequency_cm-1": 27, "speed_km_per_s": 4.2, "lifetime_ps": 11, "percent_of_heat": 2.5}, {"branch": 3, "at": "q = (1/5, 1/5, 0)", "equivalent_wavevectors": 4, "frequency_cm-1": 43, "speed_km_per_s": 3.8, "lifetime_ps": 4.9, "percent_of_heat": 2.1}, {"branch": 2, "at": "q = (1/5, 1/5, 0)", "equivalent_wavevectors": 4, "frequency_cm-1": 22, "speed_km_per_s": 2.0, "lifetime_ps": 16, "percent_of_heat": 2.0}, {"branch": 3, "at": "q = (1/5, 0, −1/5)", "equivalent_wavevectors": 2, "frequency_cm-1": 37, "speed_km_per_s": 4.1, "lifetime_ps": 4.7, "percent_of_heat": 1.6}, {"branch": 2, "at": "q = (1/5, 1/5, −1/5)", "equivalent_wavevectors": 4, "frequency_cm-1": 25, "speed_km_per_s": 2.2, "lifetime_ps": 8.9, "percent_of_heat": 1.4}, {"branch": 3, "at": "q = (1/5, 1/5, −1/5)", "equivalent_wavevectors": 4, "frequency_cm-1": 44, "speed_km_per_s": 3.5, "lifetime_ps": 3.4, "percent_of_heat": 1.3}, {"branch": 1, "at": "q = (1/5, 1/5, 0)", "equivalent_wavevectors": 4, "frequency_cm-1": 21, "speed_km_per_s": 2.3, "lifetime_ps": 7.8, "percent_of_heat": 1.2}], "heat_capacity_weighted_anharmonic_linewidth_percent_of_frequency": 3.3, "cubic_forces_at_classical_thermal_displacements_percent_of_harmonic": 15, "four_phonon_percent_of_heat_carrying_phonons_scattering": 13, "tunnelling_percent_of_conductivity": 27}, "structure": {"cell": {"a": 10.845, "b": 10.626, "c": 7.624, "beta": 131.11}, "sites": [["K", "4e", 0, 0.2053, 0.25], ["Bi", "4e", 0, 0.777, 0.25], ["W", "8f", 0.1945, 0.5007, 0.7342], ["O", "8f", 0.0214, 0.3941, 0.9741], ["O", "8f", 0.1301, 0.0817, 0.6863], ["O", "8f", 0.1903, 0.4308, 0.4432], ["O", "8f", 0.2244, 0.1547, 0.1341]], "relaxed_in": "r²SCAN", "starting_structure": "a calculated one from the Materials Project"}, "ground_state": {"method": "r²SCAN", "program": "dft", "energy_above_hull_meV_per_atom": 0, "magnetic_order": "none"}, "notes_on_the_results": {"notes": ["The direction of the lowest principal value lies along b.", "The conductivity would be 12% higher without four-phonon scattering, and unchanged in the relaxation-time approximation.", "Our own correction for the longest sound waves, which phono3py's mesh samples poorly, gives 8% of the conductivity.", "The grains' walls are taken to scatter every phonon. The conductivity in grains includes 0.40 W/(m K) of tunnelling, which was calculated again with the walls' scattering added to the modes' widths. The values by axis within one grain include tunnelling.", "Tunnelling isn't calculated again for the mean values without four-phonon scattering and with one isotope of each element, but is held at 0.40 W/(m K).", "By the fitted force constants, the lowest optical mode at Γ is 55 cm⁻¹, moving the atoms mostly along a, with 77% of its kinetic energy on Bi and 10% on W; and the lowest mode of the waves that double the cell, at the zone-boundary point q = (1, 0, 0) ≡ (0, 1, 0), is 29 cm⁻¹, moving the atoms mostly along a, with 49% of its kinetic energy on W, 35% on Bi and 15% on O. Under 40 cm⁻¹ the fit can be off by tens of cm⁻¹, and can hide a weak instability. A mode can be low because its atoms are heavy, so these shares needn't show which atom is held most loosely.", "A separate calculation of its harmonic spectrum, by frozen waves, found no imaginary mode at its own wavevectors.", "The remaining notes are on the crystal's structure and ground state.", "Without spin–orbit coupling, a wide gap in r²SCAN of an oxide of Bi is typically within about 10% of the measured edge of absorption."]}, "run_times": {"this_property": ["Drawing of randomly displaced supercells: 2 s on 4 vCPUs (AMD EPYC).", "r²SCAN single point, 74 runs: from 9 s (72 atoms, 4 k-points) to 30 s (120 atoms, 6 k-points) on 16 vCPUs (AMD EPYC), summing to 19 min.", "r²SCAN DFPT permittivity and Born charges with their ground state (24 atoms, 3×3×3 k-mesh, further k-points of its own for the field's response): 22 s on 16 vCPUs (AMD EPYC).", "phono3py and FourPhonon, phonon Boltzmann transport with three-phonon scattering and randomly sampled four-phonon processes, after a fit of force constants to given forces (24 atoms, 250 three-phonon q-points): 6.9 min on 16 vCPUs (AMD EPYC).", "Together these used 6.9 vCPU-hours."]}}